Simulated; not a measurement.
{"formula": "Ba2AuI", "space_group": "R3m", "property": "band gap", "method": {"name": "HSE06, without phonons or spin–orbit coupling, but for the values that name the coupling", "program": "dft", "known_error": "In our tests HSE06 closed several narrow gaps, of up to 0.3 eV, and an optical one of 0.75 eV. A zero can also be false where the real crystal has a lower symmetry."}, "notes": ["The calculation keeps the crystal's symmetry, so it could miss a gap that needs orbitals or charges to order, or atoms to pair."], "caution": "The crystal's structure or ground state is in some doubt; see the notes after the results.", "values": {"band_gap_eV": 0.0, "band_gap_with_spin_orbit_eV": 0.0}, "structure": {"cell": {"a": 4.642, "c": 26.391}, "sites": [["Ba", "3a", 0, 0, 0], ["Ba", "3a", 0, 0, 0.1952], ["Au", "3a", 0, 0, 0.5968], ["I", "3a", 0, 0, 0.7658]], "relaxed_in": "r²SCAN+rVV10", "starting_structure": "a calculated one from the Alexandria database"}, "ground_state": {"method": "r²SCAN+rVV10", "program": "dft", "energy_above_hull_meV_per_atom": 12, "band_gap_eV": 0.0, "band_gap_with_spin_orbit_eV": 0.0, "magnetic_order": "none"}, "notes_on_the_results": {"notes": ["The valence and conduction bands overlap, by at least 0.13 eV.", "When HSE06 is made self-consistent with spin–orbit coupling, any gap is still under 0.05 eV.", "The remaining notes are on the crystal's structure and ground state.", "The crystal lies 12 meV per atom above another structure of this formula, one from OQMD in space group R-3m.", "The ground state's bands, in r²SCAN+rVV10, touch or overlap only slightly, and that functional can close a real gap.", "Spin–orbit coupling takes the ground state's density of states at the Fermi level from 0.17 to 0.13 per eV per atom."]}, "run_times": {"this_property": ["HSE06 single point with band energies (4 atoms, 100 k-points, bands at 7 k-points): 33 s on 16 vCPUs (Intel Xeon).", "HSE06+SOC single point with band energies (4 atoms, 100 k-points, bands at 4 k-points): 3.2 min on 16 vCPUs (Intel Xeon).", "Together these used 60 vCPU-minutes."]}}